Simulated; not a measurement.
{"series": "Permittivity and gap: perovskite SrTiO₃ with 1 M for Ti in 4 formula units, as a (001) film clamped to the lattice of SrVO₃", "what_changes": "M", "about": "These values are gathered from the members' own records, and the series may have further members that aren't given here. A pair of members is compared in the methods that have both. The methods disagree on it if two put it in opposite orders, each by more than any stated margin, and it's otherwise too close to tell if one is within that margin. Signs are counted likewise. A percentage is null where the mean size is within the margin. Agreement between methods doesn't show that they're right.", "quantities": [{"quantity": "1000 over the static permittivity normal to the film", "methods_and_checks": ["DFT in VASP at 0 K, in small ordered cells, from structures that the learned potential PET-MAD proposed. Each functional has its own relaxations. A ferroelectric cell's permittivity is that of one frozen domain. So a dopant or strain that makes it more polar can lower it here, and yet raise it at room temperature, by bringing the Curie point nearer. No such permittivity has a check against measurements. Of the checks against measurements that bear on such cells, r²SCAN+rVV10 passed 2 and missed 4, as the members' records say. It missed the check of changes with doping and alloying. A doped cell is one arrangement in one shape of cell, either of which can decide the sign of a change. Undoped SrTiO₃ is slightly ferroelectric here in r²SCAN+rVV10 and PBEsol, but not in the LDA, so a change that undoes this can raise its permittivity. The real crystal isn't polar even when cold, because of its ions' quantum motion, which is left out here."], "members": [{"member": "Hf", "note": "By formal charges, its ions' shifts give a polarisation in µC/cm² of 13.6 in r²SCAN+rVV10, 14.4 in PBEsol and 12.7 in the LDA. Its own record lists a doubt.", "r²SCAN+rVV10": 25.1, "PBEsol": 24.0, "LDA": 25.2}, {"member": "Zr", "note": "By formal charges, its ions' shifts give a polarisation in µC/cm² of 15 in r²SCAN+rVV10, 15.7 in PBEsol and 13.8 in the LDA. Its own record lists a doubt.", "r²SCAN+rVV10": 24.1, "PBEsol": 23.0, "LDA": 24.9}], "agreement": {"margin": 0.4, "all methods": {"on_each_member's_sign": {"agree": 2, "disagree": 0}, "on_each_pair's_order": {"agree": 0, "disagree": 0, "too_close_to_tell": 1}}, "PBEsol against r²SCAN+rVV10": {"on_each_member's_sign": {"agree": 2, "disagree": 0}, "on_each_pair's_order": {"agree": 1, "disagree": 0}, "mean_difference": -1.1, "mean_absolute_difference_as_percent_of_the_mean_size": 4.5, "mean_absolute_difference_in_changes_between_members_as_percent_of_their_mean_size": 0.0}, "LDA against r²SCAN+rVV10": {"on_each_member's_sign": {"agree": 2, "disagree": 0}, "on_each_pair's_order": {"agree": 0, "disagree": 0, "too_close_to_tell": 1}, "mean_difference": 0.45, "mean_absolute_difference_as_percent_of_the_mean_size": 1.8, "mean_absolute_difference_in_changes_between_members_as_percent_of_their_mean_size": 70.0}}}, {"quantity": "1000 over the mean static permittivity", "methods_and_checks": ["DFT in VASP at 0 K, in small ordered cells, from structures that the learned potential PET-MAD proposed. Each functional has its own relaxations. A ferroelectric cell's permittivity is that of one frozen domain. So a dopant or strain that makes it more polar can lower it here, and yet raise it at room temperature, by bringing the Curie point nearer. No such permittivity has a check against measurements. Of the checks against measurements that bear on such cells, r²SCAN+rVV10 passed 2 and missed 4, as the members' records say. It missed the check of changes with doping and alloying. A doped cell is one arrangement in one shape of cell, either of which can decide the sign of a change. Undoped SrTiO₃ is slightly ferroelectric here in r²SCAN+rVV10 and PBEsol, but not in the LDA, so a change that undoes this can raise its permittivity. The real crystal isn't polar even when cold, because of its ions' quantum motion, which is left out here."], "members": [{"member": "Hf", "note": "By formal charges, its ions' shifts give a polarisation in µC/cm² of 13.6 in r²SCAN+rVV10, 14.4 in PBEsol and 12.7 in the LDA. Its own record lists a doubt.", "r²SCAN+rVV10": 19.4, "PBEsol": 17.3, "LDA": 20.3}, {"member": "Zr", "note": "By formal charges, its ions' shifts give a polarisation in µC/cm² of 15 in r²SCAN+rVV10, 15.7 in PBEsol and 13.8 in the LDA. Its own record lists a doubt.", "r²SCAN+rVV10": 19.0, "PBEsol": 17.1, "LDA": 20.1}], "agreement": {"margin": 0.4, "all methods": {"on_each_member's_sign": {"agree": 2, "disagree": 0}, "on_each_pair's_order": {"agree": 0, "disagree": 0, "too_close_to_tell": 1}}, "PBEsol against r²SCAN+rVV10": {"on_each_member's_sign": {"agree": 2, "disagree": 0}, "on_each_pair's_order": {"agree": 0, "disagree": 0, "too_close_to_tell": 1}, "mean_difference": -2.0, "mean_absolute_difference_as_percent_of_the_mean_size": 10.4, "mean_absolute_difference_in_changes_between_members_as_percent_of_their_mean_size": null}, "LDA against r²SCAN+rVV10": {"on_each_member's_sign": {"agree": 2, "disagree": 0}, "on_each_pair's_order": {"agree": 0, "disagree": 0, "too_close_to_tell": 1}, "mean_difference": 1.0, "mean_absolute_difference_as_percent_of_the_mean_size": 5.2, "mean_absolute_difference_in_changes_between_members_as_percent_of_their_mean_size": null}}}, {"quantity": "the permittivity between fields of ±1 MV/cm normal to the film", "methods_and_checks": ["DFT in VASP at 0 K, in small ordered cells, from structures that the learned potential PET-MAD proposed. Each functional has its own relaxations. Of the checks against measurements that bear on such cells, r²SCAN+rVV10 passed none and missed 1, as the members' records say. A doped cell is one arrangement in one shape of cell, either of which can decide the sign of a change."], "members": [{"member": "Hf", "note": "Its own record lists a doubt.", "r²SCAN+rVV10": 39.7, "PBEsol": 41.6, "LDA": 39.7}, {"member": "Zr", "note": "Its own record lists a doubt.", "r²SCAN+rVV10": 41.3, "PBEsol": 43.8, "LDA": 39.9}], "agreement": {"margin": 1.2, "all methods": {"on_each_member's_sign": {"agree": 2, "disagree": 0}, "on_each_pair's_order": {"agree": 0, "disagree": 0, "too_close_to_tell": 1}}, "PBEsol against r²SCAN+rVV10": {"on_each_member's_sign": {"agree": 2, "disagree": 0}, "on_each_pair's_order": {"agree": 1, "disagree": 0}, "mean_difference": 2.2, "mean_absolute_difference_as_percent_of_the_mean_size": 5.4, "mean_absolute_difference_in_changes_between_members_as_percent_of_their_mean_size": 37.5}, "LDA against r²SCAN+rVV10": {"on_each_member's_sign": {"agree": 2, "disagree": 0}, "on_each_pair's_order": {"agree": 0, "disagree": 0, "too_close_to_tell": 1}, "mean_difference": -0.7, "mean_absolute_difference_as_percent_of_the_mean_size": 1.7, "mean_absolute_difference_in_changes_between_members_as_percent_of_their_mean_size": 87.5}}}, {"quantity": "the gap, in eV", "methods_and_checks": ["DFT in VASP at 0 K, in small ordered cells, from structures that the learned potential PET-MAD proposed. Each functional has its own relaxations, but for the hybrids and any G₀W₀, which are on the r²SCAN+rVV10 structures. Of the checks against measurements that bear on such cells, HSE06 passed 1 and missed none, as the members' records say. A doped cell is one arrangement in one shape of cell, either of which can decide the sign of a change."], "members": [{"member": "Hf", "note": "Its own record lists a doubt.", "r²SCAN+rVV10": 2.63, "PBEsol": 2.25, "LDA": 2.2, "HSE06": 3.79, "dielectric-dependent hybrid": 3.88}, {"member": "Zr", "note": "Its own record lists a doubt.", "r²SCAN+rVV10": 2.64, "PBEsol": 2.28, "LDA": 2.23, "HSE06": 3.8, "dielectric-dependent hybrid": 3.88}], "agreement": {"margin": 0.02, "all methods": {"on_each_member's_sign": {"agree": 2, "disagree": 0}, "on_each_pair's_order": {"agree": 0, "disagree": 0, "too_close_to_tell": 1}}, "PBEsol against r²SCAN+rVV10": {"on_each_member's_sign": {"agree": 2, "disagree": 0}, "on_each_pair's_order": {"agree": 0, "disagree": 0, "too_close_to_tell": 1}, "mean_difference": -0.37, "mean_absolute_difference_as_percent_of_the_mean_size": 14.0, "mean_absolute_difference_in_changes_between_members_as_percent_of_their_mean_size": null}, "LDA against r²SCAN+rVV10": {"on_each_member's_sign": {"agree": 2, "disagree": 0}, "on_each_pair's_order": {"agree": 0, "disagree": 0, "too_close_to_tell": 1}, "mean_difference": -0.42, "mean_absolute_difference_as_percent_of_the_mean_size": 15.9, "mean_absolute_difference_in_changes_between_members_as_percent_of_their_mean_size": null}, "HSE06 against r²SCAN+rVV10": {"on_each_member's_sign": {"agree": 2, "disagree": 0}, "on_each_pair's_order": {"agree": 0, "disagree": 0, "too_close_to_tell": 1}, "mean_difference": 1.16, "mean_absolute_difference_as_percent_of_the_mean_size": 44.0, "mean_absolute_difference_in_changes_between_members_as_percent_of_their_mean_size": null}, "dielectric-dependent hybrid against r²SCAN+rVV10": {"on_each_member's_sign": {"agree": 2, "disagree": 0}, "on_each_pair's_order": {"agree": 0, "disagree": 0, "too_close_to_tell": 1}, "mean_difference": 1.24, "mean_absolute_difference_as_percent_of_the_mean_size": 47.2, "mean_absolute_difference_in_changes_between_members_as_percent_of_their_mean_size": null}}}]}